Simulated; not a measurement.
{"formula": "Sr6AsP2Cl3", "space_group": "C2/m", "property": "band gap", "method": {"name": "HSE06, without phonons or spin–orbit coupling, but for the values that name the coupling", "program": "dft", "known_error": "In our tests on 150 semiconductors to which it gave 1 to 4 eV, HSE06 missed the measured gap by 0.3 eV on average, and was up to about 1 eV too narrow in ionic ones."}, "notes": ["Coordinates of k are in the reciprocal axes of the conventional cell."], "structure": {"cell": {"a": 7.686, "b": 13.312, "c": 7.463, "beta": 110.07}, "sites": [["Sr", "4i", 0.2635, 0, 0.7767], ["Sr", "8j", 0.2431, 0.1689, 0.2225], ["As", "2a", 0, 0, 0], ["P", "4g", 0, 0.3334, 0], ["Cl", "2d", 0, 0.5, 0.5], ["Cl", "4h", 0, 0.1676, 0.5]], "relaxed_in": "r²SCAN+rVV10", "starting_structure": "a calculated one from the Alexandria database"}, "values": {"band_gap_eV": 2.1, "gap_type": "indirect", "valence_top_at": "Γ", "conduction_bottom_at": "zone-boundary point k = (0.5, 0.5, −0.5)", "least_direct_gap_eV": 2.28, "least_direct_gap_at": "zone-boundary point k = (0.5, 0.5, −0.5)", "band_gap_with_spin_orbit_eV": 2.06}, "ground_state": {"method": "r²SCAN+rVV10", "program": "dft", "energy_above_hull_meV_per_atom": 16, "band_gap_eV": 1.64, "magnetic_order": "none"}, "notes_on_the_results": {"notes": ["The gap with spin–orbit coupling is HSE06's, less the 0.04 eV that the coupling takes from the gap in r²SCAN on this structure."]}, "run_times": {"this_property": ["HSE06 single point with band energies (12 atoms, 3×3×3 k-mesh, bands at 6 k-points): 16 s on 16 vCPUs (AMD EPYC).", "r²SCAN single point, 2 runs (12 atoms): 5 s (3×3×3 k-mesh) and 20 s (5×5×5 k-mesh) on 4 vCPUs.", "r²SCAN single point with band energies (12 atoms, 3×3×3 k-mesh, bands at 77 k-points): 11 s on 16 vCPUs (Intel Xeon).", "r²SCAN single point with band energies (12 atoms, 3×3×3 k-mesh, bands at 18 k-points): 9 s on 4 vCPUs (Intel Xeon).", "r²SCAN+SOC single point with band energies (12 atoms, 3×3×3 k-mesh, with a search for the band edges over many further k-points): 16 s on 16 vCPUs (Intel Xeon).", "Together these used 14 vCPU-minutes.", "Of these, the runs added for a study of the band edges with spin–orbit coupling (methods run: r²SCAN, r²SCAN+SOC) used 9.5 vCPU-minutes.", "A calculation may also rest on runs that weren't added for it."]}}